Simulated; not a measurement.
{"formula": "YPSe2S2", "space_group": "P-1", "property": "relaxed structure and formation energy", "method": {"name": "r²SCAN+rVV10", "program": "dft", "known_error": "On layered crystals in our tests, it missed measured formation enthalpies by 0.08 eV per atom and volumes by 1.9% on average. Its competing phases and elements may have used any of our builds. Put on one zero, their energies agreed within 0.13 meV per atom in nine of ten, but about one magnetic run in fifty ended in another state."}, "notes": ["The hull is built from a list of measured and predicted phases of these elements, in the same method. Most of those were relaxed by a learned potential and then loosely by DFT, which in a few left the potential's cell as it was.", "In our tests the cohesive energies of 22 transition metals missed by 0.4 eV per atom on average, and a compound carries its elements' errors in proportion.", "A label such as Se1 counts that element's sites, in the structure's order.", "The formation energy is relative to hcp Y (ferromagnetic in r²SCAN+rVV10, unlike the real metal; the moments lower that metal by about 40 meV per Y atom), black P (measured enthalpies usually start from red P or else from white P, which lies higher), trigonal Se and orthorhombic S₈.", "The gap in r²SCAN+rVV10 is typically 20 to 30% too narrow, by our tests."], "caution": "Some of these results are doubtful; see the notes after them.", "values": {"formation_energy_eV_per_atom": -1.108, "energy_above_hull_meV_per_atom": 5, "cohesive_energy_eV_per_atom": 4.35, "band_gap_eV": 1.99, "gap_is_direct": false, "least_direct_gap_eV": 2.13, "density_g_per_cm3": 3.8, "volume_Å3_per_atom": 24.9, "magnetic_order": "none", "dimensions_of_bonding": 2, "is_polar": false, "nearest_neighbours_Å": {"P–S": 2.0, "P–Se": 2.22, "Y–S": 2.72}, "neighbours": {"Y": "3 S (1 at 2.72, 1 at 2.80 and 1 at 2.82 Å) and 4 Se at 2.93 to 3.08 Å", "P": "2 S at 2.00 and 2.07 Å and 2 Se at 2.22 and 2.23 Å", "Se1": "1 P at 2.22 Å and 2 Y at 2.94 and 3.00 Å", "Se2": "1 P at 2.23 Å and 2 Y at 2.93 and 3.08 Å", "S1": "1 P at 2.07 Å and 2 Y at 2.80 and 2.82 Å", "S2": "1 P at 2.00 Å and 1 Y at 2.72 Å"}, "shortest_distances_of_other_pairs_Å": {"Y–P": 3.4}, "lowest_mixture_of_other_formulas": [{"formula": "YPS4", "space_group": "I4_1/acd", "share_of_atoms": 0.5, "formation_energy_eV_per_atom": -1.235, "structure_is_from": "the Materials Project"}, {"formula": "YPSe4", "space_group": "P2_1/c", "share_of_atoms": 0.5, "formation_energy_eV_per_atom": -0.992, "structure_is_by_analogy": true}], "energy_above_that_mixture_meV_per_atom": 5}, "structure": {"cell": {"a": 6.524, "b": 6.733, "c": 6.853, "alpha": 94, "beta": 87.14, "gamma": 95.16}, "sites": [["Y", "2i", 0.2068, 0.2936, 0.0664], ["P", "2i", 0.3038, 0.7373, 0.7951], ["Se", "2i", 0.1081, -0.0202, 0.7451], ["Se", "2i", 0.3777, 0.736, 0.1093], ["S", "2i", 0.1017, 0.4874, 0.7414], ["S", "2i", 0.4393, 0.2526, 0.3778]], "relaxed_in": "r²SCAN+rVV10", "before_relaxation": {"source": "a calculated one from the Open Quantum Materials Database", "space_group": "P-1", "cell": {"a": 6.569, "b": 6.71, "c": 7.521, "alpha": 87.75, "beta": 87.31, "gamma": 85.55}, "sites": [["Y", "2i", 0.204, 0.2238, 0.0614], ["P", "2i", 0.3064, 0.7519, 0.8082], ["Se", "2i", 0.0923, 0.0182, 0.7437], ["Se", "2i", 0.3779, 0.7709, 0.0957], ["S", "2i", 0.1188, 0.5205, 0.7824], ["S", "2i", 0.4361, 0.2672, 0.3487]]}}, "notes_on_the_results": {"notes": ["DFT reaches this structure both by itself and after a learned potential has taken the relaxation's first steps. No distortion of lower symmetry was looked for, except any that an order of spins or orbitals brings, so the crystal may be unstable against one.", "The crystal's relaxation moved far from the starting structure.", "Through its 4 Se and 3 S, Y shares edges with 3 Y and 3 P, and a corner with 1 P. Through its 2 Se and 2 S, P shares edges with 3 Y, and a corner with 1 Y.", "The strongest bonds, judged by their lengths, form layers, and the shortest contact between those is S–S at 3.62 Å.", "Another structure of this formula, one from OQMD in space group P-1 too, is level with the crystal, and has nearly the same volume.", "No moments survive from a start with parallel spins.", "The band gap is indirect, from a point near k = (−0.44, 0.01, 0.08) to a point near k = (0.1, 0, 0.33). The least direct gap lies at Γ. Here k is in the reciprocal axes of the conventional cell."]}, "run_times": {"relaxation_and_ground_state": ["The learned potential PET-MAD, first guess at the structure, which DFT may not use (12 atoms): 14 s on 4 vCPUs (AMD EPYC).", "r²SCAN+rVV10 single point, 2 runs (12 atoms, 36 k-points, spin-polarised): 4 to 10 s each on 16 vCPUs (AMD EPYC).", "r²SCAN+rVV10 relaxation, 4 runs (12 atoms): from 9 s (3×3×3 k-mesh, 6 steps) to 15 s (36 k-points, 9 steps) on 16 vCPUs (AMD EPYC), summing to 47 s.", "r²SCAN+rVV10 single point with band energies, 2 runs (12 atoms, 36 k-points): 7 s (bands at 58 k-points) and 14 s (bands at 126 k-points) on 16 vCPUs (AMD EPYC).", "r²SCAN+rVV10 single point with band energies, 2 runs (12 atoms, 36 k-points, bands at 15 k-points): 12 to 16 s each on 4 vCPUs (AMD EPYC).", "Together these used 25 vCPU-minutes."]}}